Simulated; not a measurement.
{"guest": "Ru", "face": "θ-CuAl₂(001)", "about": "Ru in place of Al, from the face inwards. That bears on whether it gathers at the face of a growing film of CuAl2, or is buried in it. The face was cut from the crystal with a = 6.04, c = 4.87 Å, with Al outermost.", "method": "Plane-wave PAW DFT in VASP 6.6.1, with its usual datasets at 450 eV. rev-vdW-DF2 made the structures, from the proposals of the learned potential PET-MAD. RPBE, BEEF-vdW and r²SCAN+rVV10 are single points on those, with all lengths scaled to each one's own lattice. The face is an ideal one, in a small cell with no other defect, and energies are electronic unless they say otherwise. The slab is Al48Cu20, 11.9 Å thick with its lowest 24 atoms held, in a cell of 0.73 nm² by 25.7 Å. Its k-mesh is 3×3 for structures and 4×4 shifted for energies, which are extrapolated from a Gaussian smearing of 0.2 eV, and have a dipole correction. The slab's runs have no spin, and each state was tested for a magnet from one start in rev-vdW-DF2. Against rev-vdW-DF2's, lengths are +1.1% in RPBE, +0.4% in BEEF-vdW, -1.1% in r²SCAN+rVV10. The guest is counted from solid Ru, and the atom that it replaces from solid Al, which needn't be in equilibrium with this compound.", "search": "One Al atom was replaced in each of 3 of its planes. At each site, PET-MAD relaxed 32 starts up to 1.5 Å off the site, and DFT the lowest one or two that stayed within 2.4 Å of it and left the other atoms on theirs. Any structure in which whole planes of the film had slid was set aside, even if lower, since these values are for the unfaulted film. The guest may be lower between the atoms, on top of the face, or where a neighbour has filled the site, none of which is sought here, and nor is any barrier.", "known_errors": ["Our check against measurements, mostly quoted ones, had only lone atoms in pure metals, with no halogen and only two on a lattice site. It added the interstitials' zero-point energies. For the deepest H's energy against the enthalpy of solution in the bulk, in 14 cases (H), rev-vdW-DF2 was off by a mean 0.11 eV (24% of their mean size), and by 21% in the changes between them, which met our mark. The first figure is 42% in RPBE, 52% in BEEF-vdW and 23% in r²SCAN+rVV10. For the face's state against the deepest, beside the enthalpy of segregation, in 15 cases (C, S, Si and H), rev-vdW-DF2 was off by a mean 0.29 eV (23% of their mean size), and by 56% in the changes between them, which missed our mark. The first figure is 25% in RPBE, 25% in BEEF-vdW and 30% in r²SCAN+rVV10. Those on a lattice site were off by 0.70 eV (50%) and 0.75 eV (79%), against measurements that we had marked beforehand as weak.", "In random samples, the differences between a case's states and tops moved by a mean 0.01 eV (1% of their mean size) and at most 0.10 eV, in 174 cases, with two more k-points each way in rev-vdW-DF2. Lone atoms' formation energies then moved by a mean 0.01 eV (1% of their mean size) and at most 0.14 eV, in 171 cases. The Bader charges' grid wasn't tested.", "Our DFT code, a second code with its own datasets, differed on the energies between states and tops by a mean 0.02 eV (1% of their mean size) and at most 0.14 eV, in 122 cases, and in r²SCAN+rVV10 by a mean 0.02 eV (1% of their mean size) and at most 0.15 eV, in 122 cases. It didn't repeat the formation energies.", "On lattice sites, a larger slab moved those differences in rev-vdW-DF2 by a mean 0.11 eV (13% of their mean size) and at most 0.53 eV, in 18 cases, and the formation energies by a mean 0.09 eV (5% of their mean size) and at most 0.59 eV, in 20 cases.", "Between the atoms, a larger slab moved those differences in rev-vdW-DF2 by a mean 0.08 eV (4% of their mean size) and at most 0.37 eV, in 9 cases, and the formation energies by a mean 0.05 eV (4% of their mean size) and at most 0.20 eV, in 9 cases.", "With three times the starts, on the same potential, 1 of 119 states and 1 of 15 tops were new or over 0.05 eV lower."], "sites": [{"site_under_the_outermost_atoms_Å": 0.0, "the_guest_lies": "beside or over the vacancy, rather than in it", "formation_energy_eV": {"rev-vdW-DF2": 0.09, "RPBE": -0.06, "BEEF-vdW": -0.14, "r²SCAN+rVV10": -0.01, "range": "0.23 eV, of values near zero", "signs": "differ"}, "energy_over_that_at_4.7_Å_eV": {"rev-vdW-DF2": 0.18, "RPBE": 0.09, "BEEF-vdW": 0.09, "r²SCAN+rVV10": 0.25, "range": "0.16 eV, 105% of their mean size", "signs": "agree"}, "in_rev-vdW-DF2": {"move_off_the_site_Å": 0.92, "height_over_the_clean_face's_outermost_atoms_Å": -0.37, "nearest_neighbours_Å": {"Al": [2.44, 2.48, 2.48, 2.58, 2.58, 2.62], "Cu": [2.83, 2.84]}, "bader_charge_e": -2.57, "largest_move_of_a_film_atom_Å": 0.83, "it_and_its_neighbours_Å": "Ru 0.00 0.00 -0.37; Al 2.37 0.00 0.22; Al 0.53 -1.38 -2.36; Al 0.53 1.38 -2.36; Al 0.60 -2.41 0.31; Al 0.60 2.41 0.31; Al -2.06 0.00 -1.98; Cu -1.63 -2.27 -0.84; Cu -1.63 2.27 -0.83"}}, {"site_under_the_outermost_atoms_Å": 2.3, "the_guest_lies": "in the site", "formation_energy_eV": {"rev-vdW-DF2": -0.04, "RPBE": -0.1, "BEEF-vdW": -0.16, "r²SCAN+rVV10": -0.19, "range": "0.15 eV, 122% of their mean size", "signs": "agree"}, "energy_over_that_at_4.7_Å_eV": {"rev-vdW-DF2": 0.05, "RPBE": 0.05, "BEEF-vdW": 0.07, "r²SCAN+rVV10": 0.07, "range": "0.02 eV, of values near zero", "signs": "agree"}, "in_rev-vdW-DF2": {"move_off_the_site_Å": 0.43, "height_over_the_clean_face's_outermost_atoms_Å": -2.52, "nearest_neighbours_Å": {"Al": [2.45, 2.68, 2.7, 2.7, 2.78, 2.97, 2.98], "Cu": [2.68, 2.68, 2.83, 2.84]}, "bader_charge_e": -1.67, "largest_move_of_a_film_atom_Å": 0.43, "it_and_its_neighbours_Å": "Ru 0.00 0.00 -2.52; Al 2.44 -0.01 -2.27; Cu -1.12 2.22 -3.51; Al -1.75 -0.01 -4.55; Cu -1.11 -2.23 -3.51; Al 0.99 1.33 -4.65; Al 0.99 -1.35 -4.64; Al -1.66 -0.01 -0.29; Cu -1.07 2.18 -1.07; Cu -1.06 -2.20 -1.08; Al 1.00 -1.29 -0.04; Al 1.00 1.29 -0.03"}}, {"site_under_the_outermost_atoms_Å": 4.7, "the_guest_lies": "in the site", "formation_energy_eV": {"rev-vdW-DF2": -0.09, "RPBE": -0.15, "BEEF-vdW": -0.23, "r²SCAN+rVV10": -0.25, "range": "0.16 eV, 89% of their mean size", "signs": "agree"}, "in_rev-vdW-DF2": {"move_off_the_site_Å": 0.37, "height_over_the_clean_face's_outermost_atoms_Å": -4.79, "nearest_neighbours_Å": {"Al": [2.45, 2.73, 2.81, 2.81, 2.86, 2.92, 2.92], "Cu": [2.72, 2.72, 2.77, 2.77]}, "bader_charge_e": -1.48, "largest_move_of_a_film_atom_Å": 0.29, "it_and_its_neighbours_Å": "Ru 0.00 0.00 -4.79; Al -2.45 0.00 -4.72; Cu 1.10 -2.22 -5.90; Cu 1.10 2.22 -5.90; Al 1.72 0.00 -6.91; Cu 1.08 -2.19 -3.49; Cu 1.08 2.19 -3.49; Al -0.99 1.34 -7.05; Al -0.99 -1.34 -7.05; Al 1.72 0.00 -2.50; Al -1.02 1.31 -2.39; Al -1.02 -1.31 -2.39"}}], "doubts": ["Some of these results are doubtful; see the notes after them."], "notes_on_the_results": {"doubts": ["The state at 0.0 Å may be a magnet, as its test with spin gave no usable energy."]}, "run_times": ["rev-vdW-DF2 single points on a crystal at several volumes in VASP, 3 runs (1 to 6 atoms): 364 to 532 s each on 16 vCPUs (AMD EPYC).", "RPBE single points on a crystal at several volumes in VASP, 3 runs (1 to 6 atoms): 19 to 125 s each on 16 vCPUs (AMD EPYC).", "BEEF-vdW single points on a crystal at several volumes in VASP, 3 runs (1 to 6 atoms): 347 to 625 s each on 16 vCPUs (AMD EPYC).", "r²SCAN+rVV10 single points on a crystal at several volumes in VASP, 3 runs (1 to 6 atoms): 100 to 693 s each on 16 vCPUs (AMD EPYC).", "a search with the learned potential PET-MAD, 4 runs (68 atoms): 65 to 106 s each on 16 vCPUs (AMD EPYC).", "rev-vdW-DF2 relaxation of a slab in VASP, with the learned potential PET-MAD choosing the steps, 6 runs (68 atoms): 634 to 1,236 s each on 16 vCPUs (AMD EPYC, Intel Xeon).", "rev-vdW-DF2 single point on a slab in VASP, with Bader's charges by critic2, 4 runs (68 atoms): 364 to 643 s each on 16 vCPUs (AMD EPYC, Intel Xeon).", "RPBE, BEEF-vdW and r²SCAN+rVV10 single points on a slab in VASP, 4 runs (68 atoms): 1,824 to 3,971 s each on 16 vCPUs (AMD EPYC, Intel Xeon).", "rev-vdW-DF2 test for spin in VASP, 4 runs (68 atoms): 1,190 to 2,158 s each on 16 vCPUs (AMD EPYC, Intel Xeon)."]}